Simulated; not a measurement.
{"formula": "Ca3BiP", "space_group": "P2/m", "property": "orbital make-up of the electronic states", "method": {"name": "r²SCAN+rVV10, with Löwdin's projections of the states", "program": "our DFT code", "known_error": "In our tests on 61 crystals, our DFT code and VASP agreed within 0.05 eV on a centre and 1 point on a share nine times in ten, but another choice of orbitals often changes a share by 10 to 60% of itself, and typically moves a centre by 0.1 eV, or by 0.3 for an early metal's d and 0.7 for a metal's p."}, "notes": ["Our DFT code projects the states on free atoms' orbitals, made orthogonal by Löwdin's method, and our own script averages over energy, so counts and shares are approximate.", "A shell's centre is the mean energy of the middle 80% of its filled states, over all its element's atoms, and its marks are the means around their 10% and 90% points. Its count includes its share of the bonds, so a formally empty shell has one too.", "Energies are from the Fermi level, and states are counted down to −17 eV. A shell may have gaps between its marks, so its centre is a mean and needn't be a level. Weight in a distant band can pull a mark far out, and the centre too.", "Densities of states are of both spins, and are converged to about 5%, except beside narrow peaks and in dips. Those at the Fermi level are averaged over about 0.1 eV, so beside a steep edge they take in its tail.", "The rest of the states lies in shells that aren't named, such as most elements' outer s, or in no orbital, as between the atoms. Most metals' empty p shells aren't projected on, so their neighbours' counts and shares take in part of that weight.", "The empty d shell of Ca is projected on for the shares, and not for the counts.", "The d shell of Ca is wide enough to take in part of the neighbours' states, so its weight at the Fermi level can be too high.", "These states are calculated without spin–orbit coupling, which would split Bi 6p."], "caution": "The crystal's structure or ground state is in some doubt; see the notes after the results.", "values": {"filled_shells": {"Bi 6s": {"electrons_per_atom": 1.8, "centre_eV": -10.64, "lower_mark_eV": -10.9, "upper_mark_eV": -10.0}, "Bi 6p": {"electrons_per_atom": 4.9, "centre_eV": -2.06, "lower_mark_eV": -3.4, "upper_mark_eV": -1.1}, "P 3p": {"electrons_per_atom": 5.0, "centre_eV": -2.4, "lower_mark_eV": -3.4, "upper_mark_eV": -1.5}}, "states_at_the_fermi_level_per_eV_per_atom": 0.014, "mean_states_per_eV_per_atom_in_ranges_from_the_fermi_level": {"−1.5 to 0 eV": 0.28, "−0.3 to 0 eV": 0.022, "0 to 0.3 eV": 0.036, "0 to 1.5 eV": 0.39}, "shares_at_the_fermi_level_percent": {"Ca 3d": 45, "Bi 6p": 27, "P 3p": 10, "Bi 6s": 1, "the rest": 17}, "states_at_the_fermi_level_per_eV_per_atom_of_its_element": {"Ca 3d": 0.01, "Bi 6s": 0.001, "Bi 6p": 0.018, "P 3p": 0.006}}, "structure": {"cell": {"a": 6.742, "b": 5.383, "c": 8.355, "beta": 92.76}, "sites": [["Ca", "1a", 0, 0, 0], ["Ca", "1d", 0.5, 0, 0], ["Ca", "2m", 0.2278, 0, 0.3823], ["Ca", "2n", 0.2407, 0.5, 0.7622], ["Bi", "2n", 0.261, 0.5, 0.1693], ["P", "2m", 0.2208, 0, 0.7117]], "relaxed_in": "r²SCAN+rVV10", "starting_structure": "a calculated one from the Alexandria database"}, "ground_state": {"method": "r²SCAN+rVV10", "program": "our DFT code", "energy_above_hull_meV_per_atom": 64, "magnetic_order": "none"}, "notes_on_the_results": {"notes": ["Within 1.5 eV of the Fermi level the density of states, per eV and atom and averaged over about 0.1 eV, is highest (1.06) at −1.15 eV. It stays above half of that from −1.33 to −1.02 eV. Within 1.5 eV of the Fermi level it is lowest (0.008) at −0.05 eV.", "The remaining notes are on the crystal's structure and ground state.", "The crystal lies 64 meV per atom above another structure of this formula, one from OQMD in space group Pnma.", "The ground state's bands, in r²SCAN+rVV10, touch or overlap only slightly, and that functional can close a real gap."]}, "run_times": {"this_property": ["Our DFT code, r²SCAN+rVV10 single point with density of states, 2 runs (10 atoms, 210 k-points, 960-point k-mesh for the density of states): 25 to 37 s each on 16 vCPUs (AMD EPYC).", "Of these, the runs added for the analysis of the shells (methods run: r²SCAN+rVV10) used 9.9 vCPU-minutes.", "Of these, the runs added for the analysis of the Fermi level (methods run: r²SCAN+rVV10) used 6.7 vCPU-minutes.", "A calculation may also rest on runs that weren't added for it."]}}